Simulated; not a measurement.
{"formula": "BaIn2Sb2", "space_group": "R-3m", "property": "Mössbauer parameters", "of": {"nucleus": "121Sb"}, "method": {"name": "r²SCAN+rVV10", "program": "dft", "known_error": "These runs use's own PAW data, which differ from the ground state's."}, "notes": ["The parameters are for atoms at rest. Velocities are for the γ ray of 37.13 keV. The coupling is eQVzz, for the ground level's tabulated quadrupole moment Q of −543 mb (Stone, IAEA, INDC(NDS)-0833, 2021).", "Spin–orbit coupling is left out, which can move the gradients at and beside In and Sb. In our tests it moved some heavy elements' by next to nothing, and Bi's in Bi₂Se₃ by over half.", "The remaining notes are on the crystal's structure and ground state.", "The ground state's two gaps alone don't show whether spin–orbit coupling has inverted the bands."], "caution": "The crystal's structure or ground state is in some doubt; see the notes after the results.", "structure": {"cell": {"a": 4.621, "c": 28.648}, "sites": [["Ba", "3a", 0, 0, 0], ["In", "6c", 0, 0, 0.4515], ["Sb", "6c", 0, 0, 0.255]], "relaxed_in": "r²SCAN+rVV10", "starting_structure": "a calculated one from the Open Quantum Materials Database"}, "values": {"sites": {"Sb": {"isomer_shift_mm_per_s": 0.59, "quadrupole_coupling_mm_per_s": 6.25, "Vzz_1e21_V_per_m2": -14.2, "asymmetry": 0, "Vzz_axis": "along c"}}}, "ground_state": {"method": "r²SCAN+rVV10", "program": "dft", "energy_above_hull_meV_per_atom": 0, "magnetic_order": "none"}, "notes_on_the_results": {"notes": ["By Löwdin's projections in the DFT code, Sb's valence shell holds 1.48 s and 3.68 p electrons, of which the p orbital along the axis of Vzz holds 1.33 electrons, and the two across it 1.17 each on average. These counts move charge from anions to cations, so they compare only between sites with like neighbours, and to about 0.03 electron. In our tests an imbalance of under 0.2 electron followed the gradient poorly. In a few test crystals an s electron was worth about −19 mm/s of shift, and a p electron +1.", "The isomer shift is against InSb, from the density at the nucleus by a straight line that is fitted to the measured shifts of 16 sites. How well it ranks similar crystals hasn't been tested.", "The remaining notes are on the crystal's structure and ground state.", "The ground state's bands, in r²SCAN+rVV10, touch or overlap only slightly, and that functional can close a real gap."]}, "run_times": {"this_property": ["r²SCAN+rVV10 single point with electric field gradients (5 atoms, 2,700 k-points): 74 s on 4 vCPUs (Intel Xeon).", "r²SCAN+rVV10 single point with electric field gradients on a coarser k-mesh as a check (5 atoms, 1,323 k-points): 40 s on 4 vCPUs (Intel Xeon).", "r²SCAN+rVV10 single point (5 atoms, 256 k-points): 12 s on 4 vCPUs (AMD EPYC).", "Together these used 8.4 vCPU-minutes."]}}